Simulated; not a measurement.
{"formula": "Zr3Ni4Ge2", "space_group": "P-62m", "property": "magnetic ground state among collinear orders", "method": {"name": "r²SCAN", "program": "dft", "known_error": "On metals of V to Ni other than oxides and halides in our tests, it told rightly whether a magnet has a net moment or is an antiferromagnet in 82 of 96, made strong magnets' net moments 14% too large on average, and gave moments to 13 of 22 that have no magnetic order. Its competing phases and elements may have used any of our builds. Put on one zero, their energies agreed within 0.13 meV per atom in nine of ten, but about one magnetic run in fifty ended in another state."}, "notes": ["The moments are spins alone, and a site's is that within a sphere whose radius is about 0.4 of its atom's shortest bond.", "A label such as Ni1 counts that element's sites, in the structure's order.", "Plain r²SCAN's moments in the antiferromagnetic metals that we tested were about right where the measured ones are large, but 1 to 2 μB too high where those are about 2 μB or less. Plain r²SCAN also gives moments, small or large, to many metals that have no magnetic order."], "caution": "Some of these results are doubtful; see the notes after them.", "values": {"magnetic_order": "antiferromagnetic", "kind_of_order_is_decided_in_this_method": false, "net_moment_μB_per_formula_unit": 0.0, "site_moments_μB": {"Ni1": [0.16, -0.16], "Ni2": [0.32, -0.32]}, "list_of_orders": [{"order": "parallel spins", "energy_meV_per_magnetic_atom": 0}, {"order": "spins opposed in 2/3 of the Ni2–Ni2 pairs at 4.33 Å (0.3 μB on only 3/4 of the Ni)", "energy_meV_per_magnetic_atom": 2.2}, {"order": "no moments", "energy_meV_per_magnetic_atom": 5.2}]}, "structure": {"cell": {"a": 6.369, "c": 3.893}, "sites": [["Zr", "3f", 0.39, 0, 0], ["Ni", "1a", 0, 0, 0], ["Ni", "3g", 0.7664, 0, 0.5], ["Ge", "2d", "1/3", "2/3", 0.5]], "relaxed_in": "r²SCAN", "starting_structure": "a calculated one from the Alexandria database"}, "ground_state": {"method": "r²SCAN", "program": "dft", "energy_above_hull_meV_per_atom": 68}, "notes_on_the_results": {"notes": ["By their coarse meshes of k-points, the list's energies can be several meV off.", "The magnetic order is undecided, since the lowest states are too close to rank with confidence. One of them has a net moment of 0.8 μB per formula unit, and the values are for another. Spins are parallel out to 3.89 Å, and opposed in 2/3 of the Ni2–Ni2 pairs at 4.33 Å and in none at 4.67 Å. That leaves out the Ni atoms with smaller moments. The spins form (110) layers 0.9 to 2.2 Å apart, two up and two down. DFT often gives a metal weak moments that the real one lacks, so this one's may not be real.", "This is the lowest state found from eight collinear starts. The list's distances and energies, per magnetic atom, are from rougher runs with fewer k-points, on the structure relaxed from parallel spins. The order that ends lowest has 2/3 of Ni2–Ni2 at 4.33 Å and 2/3 of Ni1–Ni2 at 5.26 Å opposed. With the two compared states relaxed and with the full k-points, this state lies 1.2 meV per magnetic atom below parallel spins. The atoms that count as magnetic here are 3/4 of the Ni."]}}